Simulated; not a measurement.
{"formula": "K3NaZn2Ge2", "space_group": "Pm", "property": "Bader charges", "method": {"name": "r²SCAN, with Bader's analysis of the density", "program": "our DFT code", "known_error": "In our tests on over 100 crystals, our DFT code's and VASP's mean charges of an element differed by 0.01 e in the median, and by about 0.3 e at most, in perchlorates, where our DFT code's match a calculation with all the electrons."}, "notes": ["A Bader charge is not an oxidation state: in a salt it's usually smaller, and in an alloy it also counts how the atoms share the space.", "Our own script averages the atoms' charges, and gives any maximum of the density on a bond between two like atoms of a non-metal or metalloid to those atoms."], "caution": "The crystal's structure or ground state is in some doubt; see the notes after the results.", "structure": {"cell": {"a": 6.306, "b": 5.859, "c": 6.537, "beta": 105.01}, "sites": [["K", "1a", 0, 0, 0], ["K", "1a", 0.3571, 0, 0.678], ["K", "1b", 0.0809, 0.5, 0.3782], ["Na", "1b", 0.7177, 0.5, 0.6977], ["Zn", "2c", 0.5474, 0.247, 0.2037], ["Ge", "1a", 0.7889, 0, 0.4517], ["Ge", "1b", 0.332, 0.5, 0.9422]], "relaxed_in": "r²SCAN", "starting_structure": "a calculated one from the Open Quantum Materials Database"}, "values": {"mean_charges_e": {"K": 0.72, "Na": 0.78, "Zn": -0.18, "Ge": -1.3}, "mean_basin_volumes_Å3": {"K": 23.8, "Na": 13.2, "Zn": 28.4, "Ge": 46.0}}, "ground_state": {"method": "r²SCAN", "program": "our DFT code", "energy_above_hull_meV_per_atom": 15, "magnetic_order": "none"}, "notes_on_the_results": {"notes": ["The remaining notes are on the crystal's structure and ground state.", "In r²SCAN, a gap as narrow as this crystal's is often half the real one, or less."]}, "run_times": {"this_property": ["Our DFT code, r²SCAN single point with Bader charges (8 atoms, 168 k-points): 59 s on 4 vCPUs (Intel Xeon)."]}}